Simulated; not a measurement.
{"formula": "CaPd2Zn9", "space_group": "P6/mmm", "property": "optical response and colour of a metal", "method": {"name": "r²SCAN", "program": "dft", "known_error": "In our tests on 21 metals, its reflectance near 633 nm missed the measured one by 4 percentage points in the median, but by 19 to 28 in copper, TiN and AuAl₂, and in an earlier test by 38 in VN."}, "notes": ["The spectrum is that of independent particles, without local fields or spin–orbit coupling. The free electrons' damping isn't calculated, but taken as 0.1 eV. The transitions between bands are smeared by 0.1 eV, and their lifetimes, which would smooth peaks and dips, are left out.", "A reflectance is a flat surface's at normal incidence, and the colour is that of its mirror reflection in daylight. They and ε are means over polarisations. The film is free-standing and has that mean ε, and the sunlight is AM1.5G. The sphere is far smaller than the wavelength, and a value for a range is a mean over photon energy. The dip is the lowest clear local minimum from 390 to 750 nm, and its place is only rough.", "The lowest plasmon is taken as the first energy at which ε₁ rises through zero with an ε₂ under 2, or under 5 if that zero is sharp. The strongest peak of energy loss can lie far higher. Over 8 eV ε₁ often grazes zero, so the plasmon can be many eV wide, and another zero could have counted. Its energy hasn't been tested against measurement."], "values": {"unscreened_plasma_energy_of_free_electrons_eV": 5.4, "least_unscreened_plasma_energy_over_polarisations_eV": 5.3, "polarisation_of_plasmon_and_onset": "none, as they are those of the mean ε", "lowest_plasmon_eV": 11.79, "interband_onset_eV": null, "reflectance_percent": {"450 nm": 55, "550 nm": 65, "633 nm": 69, "650 nm": 71}, "permittivity_at_633_nm": {"ε1": -13, "ε2": 16}, "dip_in_reflectance": {"wavelength_nm": 440, "reflectance_percent": 55}, "interband_ε2": {"0.5 eV": 76, "0.75 eV": 53, "1 eV": 56, "1.25 eV": 46, "1.5 eV": 33, "2 eV": 16, "3 eV": 14, "5 eV": 4.7}, "plasmonic_quality_−ε1/ε2_at_633_nm": 0.83, "colour_CIELAB": {"L*": 85, "a*": -1, "b*": 7, "C*": 7}, "sunlight_absorbed_by_an_opaque_piece_percent": 29, "daylight_through_a_10_nm_film_percent": 25, "width_of_hyperbolic_range_eV": 0.0, "absorption_of_a_small_sphere_in_water_um2_per_um3": {"400 to 700 nm": 16, "700 to 1350 nm": 2.9}, "mean_interband_ε2_from_800_to_2500_nm": 51}, "structure": {"cell": {"a": 8.609, "c": 2.976}, "sites": [["Ca", "1a", 0, 0, 0], ["Pd", "2c", "1/3", "2/3", 0], ["Zn", "3f", 0.5, 0, 0], ["Zn", "6m", 0.1844, 0.3688, 0.5]], "relaxed_in": "r²SCAN", "starting_structure": "a calculated one from the Alexandria database"}, "ground_state": {"method": "r²SCAN", "program": "dft", "energy_above_hull_meV_per_atom": 122, "magnetic_order": "none"}, "notes_on_the_results": {"notes": ["The free electrons' plasma energy is 5.40 eV (5.3 across c and 5.6 along c). With the transitions between bands, the lowest plasmon lies at 11.79 eV, where the mean ε₁ rises through zero and ε₂, with the free electrons' part, is 1.1.", "The mean ε₂ of the transitions between bands is already over 1 at 0.3 eV, the lowest energy that is looked at, so no onset is given. A clear window, in which it stays under 1 just above the plasmon, is looked for only where the plasmon lies under 5 eV.", "At 633 nm, depending on the polarisation, it reflects 72% across c and 65% along c, a contrast of 7 points.", "The absorption of a small sphere of it in water has no strong, clear peak between 0.5 and 5 eV, but rises to 111 μm² per μm³ by 5 eV. The sphere's plasmon needs ε₁ near −3.5 and a small ε₂.", "The remaining notes are on the crystal's structure and ground state.", "Another structure of this formula, one from Alexandria in space group I4_1/amd, lies 107 meV per atom below the crystal."]}, "run_times": {"this_property": ["r²SCAN single point with independent-particle optics (12 atoms, 375 k-points, 152 bands, k·p interpolation between the k-points): 2.2 min on 4 vCPUs (Intel Xeon)."]}}